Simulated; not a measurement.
{"formula": "CdS", "space_group": "P6_3mc", "property": "relaxed structure and ground state", "method": {"name": "RPBE", "program": "dft", "in_general": "The crystal is relaxed with density functional theory in a plane-wave PAW code, using RPBE, a GGA functional, with spin. DFT starts from a learned potential's guess (PET-MAD or PET-OMat) where that lies near the starting structure, and from the starting structure too where the guess goes far. A few collinear magnetic orders are tried wherever a moment survives, and the relaxation keeps the starting symmetry unless such an order lowers it. All this is at 0 K, for perfectly ordered crystals, without zero-point energy, spin–orbit coupling, a Hubbard U or long-range dispersion forces."}, "values": {"volume_Å3_per_atom": 27.11, "density_g_per_cm3": 4.42, "formation_energy_eV_per_atom": -0.645, "band_gap_eV": 1.2, "least_direct_gap_eV": 1.2, "magnetic_order": "none"}, "structure": {"cell": {"a": 4.254, "c": 6.919}, "sites": [["Cd", "2b", "1/3", "2/3", 0], ["S", "2b", "1/3", "2/3", 0.377]], "relaxed_in": "RPBE", "starting_structure": "a measured one from the Crystallography Open Database", "before_relaxation": {"space_group": "P6_3mc", "cell": {"a": 4.15, "c": 6.737}, "sites": [["Cd", "2b", "1/3", "2/3", 0], ["S", "2b", "1/3", "2/3", 0.375]]}}, "measured": ["Measured at an unlisted temperature: a = 4.150 Å and c = 6.737 Å (Ulrich and Zachariasen, Zeitschrift für Kristallographie, 1925; COD 1011054). Cells that old were often given in kX units, and so may be 0.2% too short. The relaxed volume is 7.9% larger. In the measured cell, the relaxed fractional coordinates put every atom within 0.01 Å of its measured place."], "notes_on_the_results": {"notes": ["Relaxed CdS: space group P6_3mc, 4 atoms in the primitive cell, 27.11 Å³ per atom, 4.42 g/cm³", "Neighbours: Cd has 4 S (3 at 2.60 and 1 at 2.61 Å) [CdS₄ tetrahedron]. S has 4 Cd (3 at 2.60 and 1 at 2.61 Å).", "Formation energy: −0.645 eV per atom, from hcp Cd (space group P6_3/mmc) and orthorhombic S₈ (space group Fddd).", "Magnetism: no moments survive from a start with parallel spins.", "Band gap (RPBE): 1.20 eV, direct, at Γ."]}, "run_times": {"this_calculation": ["RPBE single point, 2 runs (4 atoms): 4 s (486 k-points) and 6 s (144 k-points, spin-polarised) on 4 vCPUs (Intel Xeon).", "RPBE relaxation (4 atoms, 144 k-points, 4 steps): 7 s on 4 vCPUs (Intel Xeon).", "RPBE single point with band energies, 2 runs (4 atoms, 108 k-points): 2 s (bands at 3 k-points) and 4 s (bands at 64 k-points) on 4 vCPUs (Intel Xeon).", "Together these used 92 vCPU-seconds."]}}